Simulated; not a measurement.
{"material": "amorphous Tm₀.₆Al₀.₄O₀.₉₁N₀.₃₉ on InGaAs₂", "family": "amorphous insulators on silicon, germanium and other cubic channels", "design": {"channel": "InGaAs2", "host": "Tm", "guest": "Al", "share": 0.4, "nitrogen": 0.3}, "what": "one cell of amorphous Tm₀.₆Al₀.₄O₀.₉₁N₀.₃₉", "formula": "Al20Tm30N20O45", "method": "Quenched from the melt with the learned potential PET-MAD, which also gave the vibrations, and relaxed with its cell in r²SCAN (our DFT code). The gap with vibrations is from one snapshot, so its difference from the gap at rest is noisy. A gap is at Γ. It passes over one filled level for every 20 anions, and up to as many empty ones that are spread over fewer than ten atoms. The optical permittivity is from r²SCAN in VASP.", "check_against_measurements": {"summary": "This method failed its check, against internal photoemission from one group on 12 channels and photoemission from seven groups on silicon. Between channels, a change in the insulator's conduction edge over the channel's valence edge was 0.68 eV off (root mean square), where 0.5 was allowed and predicting no change gives 0.70. A change of insulator was 0.69 eV off for electrons, against 0.64, and 0.87 for holes, against 0.92. Without silica, both were about twice as far off as predicting no change. Against internal photoemission, the conduction edges of insulators other than silica lay 0.5 eV too low on silicon, on average, and 0.5 eV too high on germanium. Barriers for holes were 0.7 eV too high on average, and Al₂O₃'s and HfO₂'s on silicon 0.9 to 2.3 eV too high. Nine of the alloy channels weren't compared, SiGe among them. The channel's gap, which the barrier for electrons subtracts, is unchecked, as are the density, the permittivity and the bonds.", "properties": {}}, "known_limit": "Where our DFT code holds a lanthanide's 4f shell in the core, it uses pslibrary's PAW files with an added f projector. That projector was set by agreement with VASP, so a repeat in VASP isn't wholly independent.", "caveats": ["The learned potential treated Tm as Lu. DFT has Tm with its 4f shell in the core, so the edges leave out any 4f levels.", "By our own rule, a cell is partly crystallised if its cations' strongest Bragg peak is over half a perfect crystal's. Glassy ones have 0.15 to 0.4 of it, and some lie between.", "The hybrid's gaps of these glasses can miss those of real films by about 2 eV either way. Silica's is 9.9 eV against a measured 8.9 (Afanas'ev and Stesmans, 2000)."], "quench_ps": 13.8, "partly_crystallised": false, "density_g_cm3": 7.128, "optical_permittivity_zz": 4.024, "gap_ev": {"r2scan": 2.964, "hse06": 3.757, "dielectric_dependent_pbe0": 4.468, "dielectric_dependent_pbe0_with_vibrations": 4.136}, "cations": {"Al": {"anions_around": 4.0, "median_bond_angstrom": 1.821}, "Tm": {"anions_around": 6.0, "median_bond_angstrom": 2.277}}, "largest_force_left_ev_angstrom": 0.021, "structure_from_learned_potential": {"lattice_angstrom": [[11.521, 0.0, 0.0], [0.0, 11.521, 0.0], [0.0, 0.0, 11.521]], "sites_fractional": [["O", 0.8082, 0.1929, 0.8959], ["O", 0.1606, 0.4462, 0.921], ["O", 0.4316, 0.9878, 0.5165], ["N", 0.0009, 0.6764, 0.9348], ["Al", 0.0265, 0.5251, 0.9015], ["O", 0.9729, 0.2144, 0.3522], ["O", 0.3295, 0.5929, 0.2056], ["Al", 0.8086, 0.3098, 0.0014], ["Tm", 0.677, 0.1042, 0.203], ["Al", 0.3869, 0.2685, 0.9409], ["N", 0.2576, 0.9777, 0.9609], ["Al", 0.8065, 0.0397, 0.9283], ["Tm", 0.322, 0.0234, 0.3717], ["Tm", 0.1292, 0.828, 0.956], ["Al", 0.2965, 0.7476, 0.4567], ["O", 0.2243, 0.0285, 0.6706], ["Al", 0.8627, 0.4396, 0.7892], ["Tm", 0.8488, 0.7527, 0.8215], ["Al", 0.9432, 0.1666, 0.2097], ["Al", 0.211, 0.073, 0.0821], ["O", 0.3992, 0.7674, 0.5672], ["N", 0.3076, 0.8331, 0.3229], ["O", 0.3056, 0.083, 0.1997], ["O", 0.0218, 0.4988, 0.7414], ["Tm", 0.2858, 0.511, 0.0514], ["Tm", 0.6649, 0.626, 0.1412], ["O", 0.744, 0.207, 0.393], ["N", 0.7984, 0.4703, 0.4588], ["O", 0.1443, 0.0109, 0.4135], ["N", 0.6816, 0.0254, 0.024], ["O", 0.3123, 0.5966, 0.4461], ["Al", 0.4359, 0.3015, 0.6998], ["O", 0.8017, 0.5773, 0.7792], ["Tm", 0.9487, 0.691, 0.1202], ["Tm", 0.4169, 0.5718, 0.6094], ["O", 0.6385, 0.942, 0.2972], ["Tm", 0.6198, 0.1683, 0.8263], ["Tm", 0.075, 0.2939, 0.0141], ["N", 0.5187, 0.9896, 0.757], ["O", 0.9741, 0.8275, 0.6867], ["O", 0.5294, 0.2223, 0.2053], ["N", 0.918, 0.4095, 0.9388], ["O", 0.518, 0.8487, 0.0668], ["N", 0.9318, 0.0626, 0.5515], ["Al", 0.563, 0.3467, 0.1285], ["Tm", 0.5617, 0.8375, 0.4469], ["O", 0.6589, 0.3572, 0.0034], ["Tm", 0.3927, 0.7591, 0.1674], ["N", 0.0635, 0.8481, 0.1359], ["N", 0.3415, 0.3872, 0.6075], ["Tm", 0.3345, 0.2681, 0.2029], ["Tm", 0.6841, 0.312, 0.5361], ["Tm", 0.699, 0.6025, 0.6187], ["Tm", 0.1217, 0.2179, 0.4627], ["O", 0.2678, 0.5833, 0.7381], ["Tm", 0.1162, 0.8387, 0.3131], ["O", 0.0596, 0.1975, 0.8517], ["O", 0.9276, 0.9529, 0.9634], ["N", 0.8699, 0.0203, 0.2532], ["O", 0.4762, 0.1486, 0.9409], ["Al", 0.5483, 0.4503, 0.9358], ["Al", 0.972, 0.974, 0.1128], ["O", 0.0967, 0.4, 0.4303], ["Al", 0.8692, 0.1146, 0.413], ["O", 0.1573, 0.7871, 0.5157], ["O", 0.0527, 0.6561, 0.2893], ["N", 0.6603, 0.964, 0.5585], ["O", 0.5316, 0.3991, 0.4706], ["N", 0.7294, 0.7746, 0.6705], ["N", 0.8296, 0.2579, 0.1487], ["O", 0.435, 0.7716, 0.825], ["Tm", 0.0886, 0.9518, 0.5838], ["O", 0.5667, 0.6406, 0.4887], ["Al", 0.7785, 0.8823, 0.267], ["Tm", 0.0909, 0.6821, 0.666], ["Tm", 0.9604, 0.4294, 0.5563], ["Tm", 0.9235, 0.1812, 0.7191], ["N", 0.5614, 0.5972, 0.9827], ["O", 0.2549, 0.215, 0.014], ["Al", 0.5409, 0.0579, 0.6004], ["Tm", 0.2131, 0.1105, 0.8311], ["O", 0.3084, 0.2085, 0.4155], ["Al", 0.5659, 0.6891, 0.8554], ["O", 0.3159, 0.2626, 0.8002], ["Al", 0.6696, 0.8681, 0.0392], ["O", 0.3552, 0.4027, 0.3291], ["O", 0.6722, 0.8055, 0.8899], ["O", 0.8362, 0.5563, 0.2115], ["Al", 0.6583, 0.9101, 0.7248], ["Tm", 0.3627, 0.8981, 0.6862], ["O", 0.7695, 0.0111, 0.7791], ["Al", 0.3875, 0.3357, 0.4645], ["O", 0.5545, 0.5882, 0.7345], ["N", 0.0575, 0.1163, 0.1128], ["Tm", 0.1912, 0.511, 0.3199], ["O", 0.2693, 0.6933, 0.9857], ["O", 0.6167, 0.454, 0.2248], ["Tm", 0.8288, 0.8903, 0.5609], ["O", 0.544, 0.6989, 0.2587], ["Tm", 0.1916, 0.3945, 0.7298], ["O", 0.513, 0.3516, 0.8251], ["O", 0.1808, 0.3954, 0.1597], ["O", 0.8244, 0.8025, 0.3939], ["Tm", 0.7856, 0.3884, 0.2864], ["Tm", 0.8891, 0.6276, 0.3843], ["Al", 0.3026, 0.6969, 0.8365], ["N", 0.5507, 0.2095, 0.641], ["N", 0.8221, 0.3344, 0.6784], ["O", 0.9849, 0.6113, 0.5371], ["Tm", 0.4538, 0.9669, 0.9438], ["O", 0.0717, 0.2786, 0.6305], ["N", 0.4284, 0.383, 0.0447], ["N", 0.7774, 0.7887, 0.1321], ["O", 0.2078, 0.8009, 0.774], ["Tm", 0.4861, 0.5422, 0.3445]]}, "structure_after_r2scan": {"lattice_angstrom": [[11.441, -0.006, -0.023], [-0.006, 11.696, -0.259], [-0.023, -0.259, 11.51]], "sites_fractional": [["O", 0.8016, 0.1898, 0.8944], ["O", 0.1543, 0.4471, 0.9245], ["O", 0.4229, 0.9812, 0.5178], ["N", 0.0001, 0.6783, 0.9298], ["Al", 0.0232, 0.5265, 0.8961], ["O", 0.9726, 0.2153, 0.358], ["O", 0.3324, 0.5891, 0.2099], ["Al", 0.8127, 0.3144, 0.9948], ["Tm", 0.6668, 0.0943, 0.2129], ["Al", 0.385, 0.2633, 0.9461], ["N", 0.2601, 0.9769, 0.9587], ["Al", 0.8037, 0.0378, 0.9283], ["Tm", 0.3217, 0.0208, 0.3699], ["Tm", 0.1273, 0.8312, 0.9563], ["Al", 0.2936, 0.7462, 0.4593], ["O", 0.2202, 0.027, 0.6758], ["Al", 0.8549, 0.4453, 0.7814], ["Tm", 0.846, 0.7588, 0.817], ["Al", 0.9503, 0.1721, 0.2108], ["Al", 0.2169, 0.0718, 0.0827], ["O", 0.3969, 0.7654, 0.5711], ["N", 0.3095, 0.8286, 0.3271], ["O", 0.3174, 0.0795, 0.1972], ["O", 0.0226, 0.5019, 0.7352], ["Tm", 0.2873, 0.5099, 0.0514], ["Tm", 0.6628, 0.6276, 0.1413], ["O", 0.7396, 0.2025, 0.3834], ["N", 0.8019, 0.4752, 0.4528], ["O", 0.1437, 0.0098, 0.4143], ["N", 0.6796, 0.0208, 0.0266], ["O", 0.3069, 0.5969, 0.449], ["Al", 0.4358, 0.3005, 0.7011], ["O", 0.8022, 0.5827, 0.7701], ["Tm", 0.948, 0.6916, 0.1171], ["Tm", 0.4132, 0.5685, 0.6095], ["O", 0.643, 0.9381, 0.3002], ["Tm", 0.6161, 0.1636, 0.8215], ["Tm", 0.0665, 0.2981, 0.0245], ["N", 0.5173, 0.9898, 0.7564], ["O", 0.9748, 0.8292, 0.6833], ["O", 0.5315, 0.227, 0.2081], ["N", 0.9114, 0.4152, 0.9268], ["O", 0.5185, 0.8481, 0.072], ["N", 0.9288, 0.0685, 0.5493], ["Al", 0.5619, 0.3463, 0.1312], ["Tm", 0.5492, 0.8297, 0.4429], ["O", 0.6628, 0.358, 0.0125], ["Tm", 0.3907, 0.7546, 0.1645], ["N", 0.0594, 0.8492, 0.1387], ["N", 0.3388, 0.3837, 0.6122], ["Tm", 0.3327, 0.2659, 0.2072], ["Tm", 0.6792, 0.3095, 0.5304], ["Tm", 0.6954, 0.6029, 0.6123], ["Tm", 0.1244, 0.2133, 0.4672], ["O", 0.2694, 0.5824, 0.7427], ["Tm", 0.1133, 0.8356, 0.3156], ["O", 0.0548, 0.198, 0.8566], ["O", 0.9271, 0.9549, 0.9652], ["N", 0.8671, 0.0294, 0.2472], ["O", 0.4774, 0.1481, 0.9409], ["Al", 0.5478, 0.4438, 0.9412], ["Al", 0.9745, 0.9777, 0.1151], ["O", 0.107, 0.3899, 0.43], ["Al", 0.8686, 0.1156, 0.4083], ["O", 0.1566, 0.7897, 0.5187], ["O", 0.0562, 0.6534, 0.2826], ["N", 0.6528, 0.9574, 0.5556], ["O", 0.5278, 0.4092, 0.48], ["N", 0.7302, 0.7745, 0.6632], ["N", 0.8751, 0.2824, 0.1353], ["O", 0.4353, 0.7745, 0.8321], ["Tm", 0.0857, 0.9524, 0.5837], ["O", 0.5624, 0.6445, 0.4854], ["Al", 0.7866, 0.8854, 0.266], ["Tm", 0.091, 0.6822, 0.6673], ["Tm", 0.9641, 0.4282, 0.5494], ["Tm", 0.9223, 0.1898, 0.7183], ["N", 0.5508, 0.5926, 0.9832], ["O", 0.2545, 0.2128, 0.0185], ["Al", 0.5346, 0.0528, 0.5987], ["Tm", 0.2105, 0.1139, 0.8373], ["O", 0.3123, 0.2077, 0.4117], ["Al", 0.562, 0.6853, 0.8602], ["O", 0.3168, 0.2645, 0.8048], ["Al", 0.671, 0.8652, 0.0418], ["O", 0.3541, 0.4019, 0.3337], ["O", 0.6721, 0.7943, 0.8962], ["O", 0.8349, 0.5619, 0.2116], ["Al", 0.6526, 0.9078, 0.7145], ["Tm", 0.3565, 0.8955, 0.6919], ["O", 0.7673, 1.0, 0.7795], ["Al", 0.386, 0.3369, 0.467], ["O", 0.5531, 0.5924, 0.7316], ["N", 0.0662, 0.1133, 0.1193], ["Tm", 0.1877, 0.5085, 0.3226], ["O", 0.2698, 0.6943, 0.9919], ["O", 0.6148, 0.4576, 0.2258], ["Tm", 0.8279, 0.8985, 0.5601], ["O", 0.5426, 0.6999, 0.2617], ["Tm", 0.1902, 0.3947, 0.7348], ["O", 0.5237, 0.3478, 0.8229], ["O", 0.1829, 0.3967, 0.1593], ["O", 0.8558, 0.8165, 0.3862], ["Tm", 0.789, 0.3972, 0.2772], ["Tm", 0.896, 0.6331, 0.3844], ["Al", 0.3041, 0.6976, 0.8423], ["N", 0.5469, 0.205, 0.6349], ["N", 0.8176, 0.3369, 0.6697], ["O", 0.0062, 0.6018, 0.5239], ["Tm", 0.4604, 0.966, 0.9477], ["O", 0.0707, 0.2799, 0.6335], ["N", 0.43, 0.3801, 0.0463], ["N", 0.777, 0.7877, 0.1334], ["O", 0.2084, 0.7968, 0.7785], ["Tm", 0.4822, 0.5437, 0.3427]]}, "run_times": ["r²SCAN and HSE06 on the channel's crystal in our DFT code (8 atoms): 279 s on 16 vCPUs (AMD EPYC).", "melt, quench and vibrations of the glass with PET-MAD, 6 runs (115 atoms): 2,224 to 2,923 s each on 4 vCPUs (AMD EPYC).", "r²SCAN relaxation of the glass in our DFT code, 6 runs (115 atoms): 216 to 487 s each on 16 vCPUs (AMD EPYC, Intel Xeon).", "levels of the glass in our DFT code, once with HSE06 and twice with dielectric-dependent PBE0, 6 runs (115 atoms): 228 to 716 s each on 16 vCPUs (AMD EPYC, Intel Xeon).", "melt and quench of the insulator on the channel with PET-MAD, 10 runs (253 atoms): 546 to 1,630 s each on 16 vCPUs (AMD EPYC, Intel Xeon).", "r²SCAN relaxation of the stack in our DFT code, 10 runs (253 atoms): 312 to 1,015 s each on 16 vCPUs (Intel Xeon)."]}